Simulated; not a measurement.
{"fragment": "Rh", "formula": "Rh", "face": "Rh(100)", "about": "Part of a network of reactions for the thermal atomic layer deposition of Rh on itself. The slab was cut from the crystal at rev-vdW-DF2's lattice (a = 3.811 Å), and is 7.6 Å thick, with its lowest 60% of atoms held. In rev-vdW-DF2 its surface energy is 14% above that of the lowest face that was tried, (111). In rev-vdW-DF2's tests of this slab with Cl, CO and an adatom, a finer k-mesh than the energies' moved an energy of adsorption by up to 0.01 eV (0.6%), a wider cell (where the site was the same) by 0.007 eV (0.4%), and more held layers by 0.02 eV (1.1%), where the percentages are of those energies' mean size.", "method": "Plane-wave PAW DFT. rev-vdW-DF2 made the structures and vibrations, from starts that learned potentials proposed, and r²SCAN+rVV10, optB88-vdW and RPBE are single points on those structures. optB88-vdW is close kin to rev-vdW-DF2, so their agreement shows little, and RPBE has no dispersion, so it binds large fragments too weakly. A star marks what is adsorbed. Each fragment is alone in its cell on a clean face, where a film that grows is crowded and rough. Energies are electronic, with no zero-point energy unless they say so. The slab is Rh80, with its lowest 48 atoms held, in a cell of 1.16 nm² by 22.5 Å, with a dipole correction. Its k-mesh is 2×2 shifted for structures and 3×3 for energies, which are extrapolated from a Gaussian smearing of 0.2 eV. Each energy had a search for lower electronic states. rev-vdW-DF2's also tested for a magnet, and the other methods have spin only where it found one. Free molecules and solids were relaxed in rev-vdW-DF2 too, in cells and meshes of their own, and each method has one cutoff for them and the slab. Atoms count as bonded within 1.22 times the sum of their covalent radii plus 0.1 Å, and hollows of different stacking aren't told apart. Wavenumbers are with the slab held still, so by the reduced mass the stretch of a bond to one of its atoms is too low, by up to about half where that atom is much the lighter.", "search": "The learned potential PET-MAD relaxed 32 starts, which were made by docking it at random sites. Another learned potential relaxed 48 more starts. DFT relaxed 1 of the proposed structures.", "known_errors": ["Against 9 binding energies of H, O and small molecules on Ru, Rh and Ir, derived from measurements, the mean absolute error was 0.33 eV (29% of the mean size) in rev-vdW-DF2, 0.49 (43%) in r²SCAN+rVV10, 0.33 (29%) in optB88-vdW and 0.29 (25%) in RPBE. In rev-vdW-DF2, all of them were too strong. RPBE's error is mostly that of NH₃ and two alkanes, which it binds too weakly or not at all. In rev-vdW-DF2, 7 differences between them of over 0.2 eV (0.61 on average) were 25% off, and 100% had the right sign. So rev-vdW-DF2 missed our pass mark (0.2 eV and 25%, with differences under 50% off and 85% right in sign). Trends between faces are barely tested. No measured case had a halogen, a precursor or a large ligand, or was on Mo or a compound.", "A random 75 early fragments were searched again, about three times as hard and from another seed. In rev-vdW-DF2 that found a state over 0.1 eV lower (3% of a mean formation energy) in 6 of them, by at most 0.8 eV. The larger ones among them had had about 50 to 65 starts on PET-MAD, where later ones have 112."], "formation_energy_eV": {"reaction": "Rh(solid) → Rh*", "rev-vdW-DF2": 0.83, "r²SCAN+rVV10": 0.84, "optB88-vdW": 0.76, "RPBE": 0.67, "range": "0.17 eV, 22% of their mean size (0.08 eV without RPBE)", "signs": "agree"}, "in_rev-vdW-DF2": {"bonded": "Rh to 4 Rh", "bonds_to_the_slab_Å": {"Rh1–Rh(s)": [2.53, 2.53, 2.53, 2.53]}, "bader_charge_e": -0.02, "work_function_eV": {"clean": 5.37, "with_it": 5.12}, "d_band_centre_of_the_bonded_atoms_when_clean_eV": -1.69, "largest_move_of_a_slab_atom_Å": 0.06, "wavenumbers_cm-1": "110 110 177", "structure_Å": "Rh1 0.00 0.00 1.68; Rh(s) 1.37 -1.37 0.05; Rh(s) 1.37 1.37 0.05; Rh(s) -1.36 -1.37 0.05; Rh(s) -1.36 1.37 0.05"}, "run_times": ["a search for a fragment's poses with the learned potential PET-MAD (81 atoms): 64 s on 16 vCPUs (Intel Xeon).", "relaxations with a learned potential, and not DFT (81 atoms): 5 s on one shared H100.", "rev-vdW-DF2 relaxation of a slab, 2 runs (80 to 81 atoms): 67 to 183 s each on 16 vCPUs (Intel Xeon).", "rev-vdW-DF2 single point on a slab, with a search for lower electronic states, 3 runs (80 to 81 atoms): 26 to 531 s each on 16 vCPUs (AMD EPYC).", "r²SCAN+rVV10 single point on a slab, with a search for lower electronic states, 2 runs (80 to 81 atoms): 181 to 309 s each on 16 vCPUs (AMD EPYC, Intel Xeon).", "optB88-vdW single point on a slab, with a search for lower electronic states, 2 runs (80 to 81 atoms): 75 to 98 s each on 16 vCPUs (Intel Xeon).", "RPBE single point on a slab, with a search for lower electronic states, 2 runs (80 to 81 atoms): 41 to 59 s each on 16 vCPUs (AMD EPYC, Intel Xeon).", "rev-vdW-DF2 force constants of an adsorbate by finite differences in the DFT code (81 atoms): 209 s on 16 vCPUs (Intel Xeon)."]}